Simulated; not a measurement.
{"formula": "La4PdIn12", "space_group": "Im-3m", "property": "electric field gradients and quadrupole couplings", "method": {"name": "r²SCAN", "program": "dft", "known_error": "In our tests on 74 crystals, 83 quadrupole couplings of various elements lay typically 10% from the measured ones, and within 25% four times in five, though small ones can be far off."}, "notes": ["Spin–orbit coupling is left out, which can move the gradients at and beside In. In our tests it moved some heavy elements' by next to nothing, and Bi's in Bi₂Se₃ by over half."], "caution": "Some of these results are doubtful; see the notes after them.", "structure": {"cell": {"a": 9.597}, "sites": [["La", "8c", 0.25, 0.25, 0.25], ["Pd", "2a", 0, 0, 0], ["In", "12d", 0.25, 0, 0.5], ["In", "12e", 0.285, 0, 0]], "relaxed_in": "r²SCAN", "starting_structure": "a calculated one from the Alexandria database"}, "values": {"sites": null}, "ground_state": {"method": "r²SCAN", "program": "dft", "energy_above_hull_meV_per_atom": 0, "magnetic_order": "none"}, "notes_on_the_results": {"notes": ["The gradients are for atoms at rest. Vzz is the tensor's principal value of largest size, in 10²¹ V/m², and η its asymmetry. C_Q is the size of eQVzz/h, for ¹¹⁵In, which has spin 9/2 and Q = +772 mb (Stone, IAEA, INDC(NDS)-0833, 2021). A site's number counts its element's sites in the structure's order. None is given as a value, since a gradient at In didn't settle.", "At In1, Vzz = +10.6 along ⟨100⟩ and η = 0, so ¹¹⁵In has C_Q = 197 MHz and its highest NQR line at 32.9 MHz.", "The gradient at In2 didn't settle, since its Vzz of about +0.19 changes by 0.12 on a coarser mesh of k-points.", "By Löwdin's projections, In1's p orbital along the axis of Vzz holds 0.56 electrons, and the two across it 0.71 each on average. These counts move charge from anions to cations, so they compare only between sites with like neighbours, and to about 0.03 electron. In our tests an imbalance of under 0.2 electron followed the gradient poorly.", "Vzz at other sites: La +5.55, Pd 0 by symmetry.", "At another element's site that isn't called unsure, a coarser mesh of k-points may change the gradient by up to a quarter, or by 0.04 × 10²¹ V/m² where it is small."]}, "run_times": {"this_property": ["r²SCAN single point with electric field gradients (17 atoms, 8×8×8 k-mesh): 14 s on 16 vCPUs (AMD EPYC).", "r²SCAN single point with electric field gradients (17 atoms, 6×6×6 k-mesh): 27 s on 4 vCPUs (AMD EPYC).", "r²SCAN single point (17 atoms, 6×6×6 k-mesh): 42 s on 4 vCPUs (AMD EPYC).", "Together these used 8.3 vCPU-minutes."]}}